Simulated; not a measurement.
{"material": "amorphous Si₇₇H₂₃ at 2.068 g/cm³", "family": "covalent amorphous films", "design": {"base": "Si", "second": "H", "second_percent": 23, "third": null, "third_percent": 0, "fourth": null, "fourth_percent": 0, "packing": 93}, "nominal_atomic_percent": {"H": 23.0, "Si": 77.0}, "method": "One cell of this glass, which learned potentials quenched from the melt and DFT then relaxed. One cell's values scatter about the glass's. Springs hindered gas molecules from forming while it was hot, and where there is Si they also hinder any O from bonding to C or H. The density is an input. So fast a quench leaves far more dangling bonds than a real film has, and the composition may really crystallise or unmix. VASP then calculated the cells in r²SCAN+rVV10 at one k-point, without spin. A cell counts as relaxed if no force is over 0.15 eV/Å. A learned potential proposes how the ions follow a strain or a field, and directions in which it slides are pinned. That can leave one cell's modulus a fifth too high. The moduli are Voigt's averages, an upper bound. Neighbours are counted within 0.4 Å of the sum of their covalent radii but not across four-membered rings, and their means are over the atoms other than hydrogen. The mean bond length averages each kind of bond's median, and leaves out bonds to hydrogen. The formation energy is from the elements' crystals and molecules, whose runs had their own cutoff and k-meshes, with no correction. The electrons' responses are plain r²SCAN's. The spectrum is of independent electrons on a finer mesh, with the empty bands raised by HSE06's shift. The index is at 633 nm, from ε∞ in a finite field, with that spectrum's dispersion. A defect's absorption can pull a cell's index below √ε∞.", "check_against_measurements": {"summary": "Against measurements on deposited films, at their measured densities, this method's mean error, and its root-mean-square error in a change, were: Young's modulus 15% high and 31% (9 cases, and 4 with no value); index 31% high and 76% (10 cases, and 7 with no value); dielectric constant κ 4% low and 23% (13 cases, and 1 with no value). Over amorphous materials of all sorts, they were 1% high and 2% for 50 bond lengths, and 1% high and 13% for 53 coordination numbers. The index did no better than predicting no change. No formation energy or thermal conductivity was compared.", "properties": {"Young's modulus": {"bar": "missed, with an error in a change of 31%, against a bar of 22% and 143% for predicting no change", "least_change_taken_as_resolved": "37%"}, "dielectric constant κ": {"bar": "missed, with an error in a change of 23%, against a bar of 15% and 40% for predicting no change", "least_change_taken_as_resolved": "27%"}, "mean bond length": {"bar": "missed, with an error in a change of 2.7% among films, against a bar of 2% and 22% for predicting no change", "least_change_taken_as_resolved": "4%"}, "mean coordination number": {"bar": "missed, with an error in a change of 13% (15% among films), against a bar of 10% and 69% for predicting no change", "least_change_taken_as_resolved": "17%"}}, "failed": {"refractive index": "an error in a change of 76%, against a bar of 3.5% and 18% for predicting no change"}}, "atoms_in_the_cell": {"H": 28, "Si": 94}, "density_g_per_cm3": 2.068, "youngs_modulus_gpa": 73.82, "mean_coordination": 3.979, "mean_bond_length_angstrom": 2.341, "formation_energy_ev_per_atom": 0.229, "pressure_gpa": 1.709, "bulk_modulus_gpa": 53.849, "shear_modulus_gpa": 29.028, "hse06_gap_between_levels_at_gamma_ev": 0.536, "failures": ["It gave no response to a field. Its gap in r²SCAN is under 0.25 eV, which is too narrow for a finite field."], "structure_from_the_learned_potential": {"cubic_cell_side_angstrom": 12.892, "positions_angstrom": {"H": [[7.809, 2.159, 10.877], [4.771, 1.321, 6.501], [7.415, 2.298, 0.726], [7.55, 9.963, 6.037], [7.437, 12.553, 9.53], [3.841, 0.814, 1.565], [6.828, 12.412, 0.076], [7.123, 10.722, 8.081], [3.64, 6.176, 11.434], [4.935, 1.03, 10.32], [3.61, 1.897, 12.703], [9.76, 0.74, 7.654], [8.741, 11.562, 1.427], [6.121, 0.288, 5.167], [0.364, 11.104, 6.709], [6.973, 1.593, 6.477], [3.608, 11.797, 11.096], [9.173, 1.703, 0.139], [6.382, 2.99, 2.747], [4.927, 11.781, 8.404], [4.595, 8.52, 10.144], [4.833, 3.754, 11.983], [9.057, 0.162, 11.162], [9.074, 0.465, 3.679], [12.566, 4.531, 11.397], [2.604, 0.52, 9.654], [10.446, 11.855, 7.635], [11.661, 12.374, 6.239]], "Si": [[7.874, 7.202, 0.964], [3.418, 4.1, 6.768], [3.591, 9.872, 4.62], [1.35, 11.739, 2.056], [11.554, 6.311, 0.387], [4.495, 5.387, 8.399], [4.748, 11.206, 3.078], [1.985, 10.572, 9.267], [0.923, 6.76, 9.99], [5.385, 7.002, 7.037], [0.616, 5.601, 12.298], [10.05, 3.514, 8.921], [8.521, 5.112, 1.837], [1.613, 8.886, 10.86], [11.696, 1.766, 11.243], [0.37, 3.114, 2.841], [6.273, 11.043, 12.744], [11.857, 12.145, 4.788], [7.998, 3.423, 10.103], [10.219, 11.27, 8.97], [4.173, 8.967, 6.743], [6.78, 3.067, 6.526], [2.98, 9.07, 12.838], [6.089, 9.815, 1.837], [1.825, 1.828, 4.156], [8.989, 5.463, 4.094], [8.18, 8.663, 6.422], [11.42, 9.337, 8.503], [1.116, 4.439, 6.68], [3.633, 4.486, 2.038], [12.472, 4.048, 4.824], [6.13, 3.663, 8.712], [10.078, 9.145, 2.771], [2.214, 8.03, 4.188], [3.794, 10.975, 7.863], [3.991, 11.161, 12.39], [8.798, 3.972, 5.818], [7.355, 9.835, 11.112], [6.115, 6.632, 12.406], [0.774, 0.817, 11.945], [7.216, 7.65, 8.361], [12.644, 0.012, 0.939], [3.675, 1.858, 7.353], [1.305, 12.712, 9.886], [11.405, 6.713, 6.574], [7.579, 7.239, 4.623], [3.466, 12.268, 1.439], [1.732, 1.022, 6.429], [9.009, 6.506, 9.333], [1.071, 9.619, 1.228], [11.227, 5.943, 4.388], [5.218, 4.566, 0.28], [7.897, 11.164, 9.259], [0.177, 1.031, 8.171], [10.868, 1.722, 7.627], [11.486, 9.851, 4.483], [10.522, 8.854, 6.426], [11.2, 7.371, 9.758], [4.842, 0.23, 4.408], [4.034, 2.478, 3.629], [1.58, 4.095, 1.013], [10.483, 0.925, 3.877], [4.497, 2.173, 9.468], [11.333, 11.511, 12.568], [9.767, 5.283, 7.486], [4.711, 7.978, 1.135], [12.678, 9.666, 12.177], [2.658, 3.383, 10.254], [3.89, 6.682, 3.06], [2.286, 2.474, 12.361], [1.923, 8.203, 6.531], [1.234, 12.458, 4.226], [5.488, 6.215, 4.789], [6.909, 3.49, 1.444], [11.992, 3.712, 10.086], [3.026, 5.667, 10.172], [0.678, 6.54, 7.556], [9.873, 4.763, 0.014], [11.564, 1.763, 2.007], [7.795, 8.611, 2.809], [10.42, 2.511, 0.136], [3.085, 11.99, 5.733], [0.871, 3.209, 8.698], [11.031, 8.073, 11.913], [9.712, 10.525, 0.962], [0.267, 8.665, 3.17], [8.238, 5.385, 11.295], [6.008, 8.096, 10.406], [11.509, 7.241, 2.511], [0.603, 9.902, 7.555], [10.46, 12.731, 10.783], [8.939, 8.823, 12.482], [5.078, 3.926, 5.162], [10.695, 2.605, 5.49]]}}, "structure_relaxed_by_dft": {"cubic_cell_side_angstrom": 12.892, "positions_angstrom": {"H": [[7.844, 2.184, 10.83], [4.84, 1.273, 6.615], [7.365, 2.279, 0.636], [7.496, 9.947, 6.011], [7.437, 12.521, 9.494], [3.942, 0.816, 1.49], [6.788, 12.344, 0.05], [7.169, 10.64, 8.057], [3.447, 6.341, 11.376], [4.981, 1.124, 10.445], [3.612, 1.967, 12.756], [9.739, 0.736, 7.771], [8.684, 11.543, 1.443], [6.2, 0.378, 5.134], [0.369, 11.129, 6.702], [6.992, 1.623, 6.601], [3.565, 11.791, 11.088], [9.191, 1.674, 0.162], [6.359, 2.951, 2.683], [4.983, 11.792, 8.414], [4.589, 8.551, 10.132], [4.746, 3.822, 11.927], [9.022, 0.214, 11.117], [9.064, 0.37, 3.706], [12.573, 4.621, 11.309], [2.637, 0.571, 9.675], [10.475, 11.839, 7.642], [11.679, 12.381, 6.301]], "Si": [[7.836, 7.14, 0.873], [3.43, 4.063, 6.786], [3.652, 9.902, 4.539], [1.416, 11.719, 2.083], [11.584, 6.279, 0.427], [4.428, 5.418, 8.441], [4.832, 11.244, 3.033], [2.014, 10.608, 9.234], [0.83, 6.882, 9.718], [5.381, 6.983, 7.052], [0.716, 5.624, 12.443], [10.099, 3.538, 8.917], [8.505, 5.07, 1.788], [1.575, 8.916, 10.799], [11.743, 1.712, 11.308], [0.35, 3.031, 2.924], [6.254, 10.968, 12.692], [11.858, 12.14, 4.846], [8.047, 3.48, 10.112], [10.244, 11.257, 8.983], [4.223, 8.99, 6.681], [6.795, 3.101, 6.593], [2.886, 9.058, 12.83], [6.072, 9.77, 1.804], [1.842, 1.803, 4.2], [8.957, 5.43, 4.055], [8.158, 8.665, 6.411], [11.446, 9.333, 8.487], [1.117, 4.435, 6.675], [3.611, 4.461, 2.025], [12.432, 4.014, 4.864], [6.132, 3.763, 8.765], [10.04, 9.131, 2.762], [2.217, 8.097, 4.122], [3.861, 10.985, 7.846], [3.961, 11.119, 12.359], [8.805, 3.981, 5.827], [7.357, 9.777, 11.064], [5.919, 6.767, 12.522], [0.826, 0.736, 12.001], [7.25, 7.604, 8.378], [12.64, 12.84, 0.983], [3.74, 1.831, 7.445], [1.341, 12.738, 9.887], [11.409, 6.752, 6.474], [7.57, 7.22, 4.616], [3.51, 12.283, 1.403], [1.783, 1.024, 6.466], [9.089, 6.462, 9.324], [1.011, 9.648, 1.193], [11.203, 5.907, 4.347], [5.195, 4.602, 0.231], [7.916, 11.128, 9.241], [0.184, 1.031, 8.173], [10.867, 1.7, 7.665], [11.464, 9.865, 4.471], [10.5, 8.876, 6.413], [11.265, 7.389, 9.796], [4.918, 0.256, 4.38], [4.05, 2.485, 3.647], [1.498, 4.032, 1.117], [10.458, 0.87, 3.907], [4.524, 2.236, 9.56], [11.273, 11.514, 12.574], [9.852, 5.294, 7.459], [4.573, 7.999, 1.167], [12.648, 9.708, 12.132], [2.615, 3.394, 10.295], [3.848, 6.669, 3.079], [2.258, 2.473, 12.41], [1.96, 8.273, 6.439], [1.238, 12.445, 4.257], [5.468, 6.218, 4.795], [6.872, 3.47, 1.373], [12.03, 3.658, 10.135], [2.845, 5.689, 10.17], [0.708, 6.603, 7.377], [9.949, 4.701, 0.033], [11.57, 1.69, 2.055], [7.777, 8.533, 2.756], [10.457, 2.458, 0.189], [3.199, 11.987, 5.724], [0.877, 3.218, 8.7], [11.041, 8.059, 11.958], [9.647, 10.507, 0.955], [0.239, 8.699, 3.153], [8.348, 5.417, 11.328], [5.972, 8.036, 10.423], [11.493, 7.253, 2.512], [0.623, 9.917, 7.526], [10.432, 12.751, 10.785], [8.929, 8.786, 12.465], [5.102, 3.927, 5.185], [10.661, 2.564, 5.518]]}}, "run_times": ["melt and quenches on learned NEPs in LAMMPS, and an anneal on PET-MAD-S 1.6, 6 runs (121 to 122 atoms): 4,184 to 5,518 s each on 4 vCPUs (AMD EPYC).", "r²SCAN+rVV10 relaxation in VASP, 6 runs (121 to 122 atoms): 327 to 1,004 s each on 16 vCPUs (AMD EPYC, Intel Xeon).", "r²SCAN response to a field in VASP, 2 runs (121 atoms): 948 to 1,074 s each on 16 vCPUs (AMD EPYC).", "r²SCAN+rVV10 force constants in VASP, with no result: 427 s on 16 vCPUs (AMD EPYC).", "r²SCAN+rVV10 elastic constants in VASP, 6 runs (121 to 122 atoms): 613 to 912 s each on 16 vCPUs (AMD EPYC, Intel Xeon).", "HSE06 levels in VASP, 4 runs (121 to 122 atoms): 68 to 95 s each on 16 vCPUs (AMD EPYC, Intel Xeon).", "r²SCAN optical spectrum in VASP, 4 runs (121 to 122 atoms): 328 to 491 s each on 16 vCPUs (AMD EPYC, Intel Xeon).", "r²SCAN response to a field in VASP, with no result, 2 runs: 67 to 86 s each on 16 vCPUs (AMD EPYC).", "r²SCAN+rVV10 force constants in VASP (121 atoms): 764 s on 16 vCPUs (AMD EPYC)."]}